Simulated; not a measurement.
{"formula": "K3NaSn3Se8", "space_group": "P4/nbm", "property": "electric field gradients and quadrupole couplings", "method": {"name": "r²SCAN+rVV10", "program": "dft", "known_error": "In our tests on 74 crystals, 83 quadrupole couplings of various elements lay typically 10% from the measured ones, and within 25% four times in five, though small ones can be far off."}, "notes": ["The gradients are for atoms at rest. Vzz is the tensor's principal value of largest size. A coupling is the size of eQVzz/h, for the isotope's tabulated quadrupole moment Q (Stone, IAEA, INDC(NDS)-0833, 2021). A site's number counts its element's sites in the structure's order.", "Spin–orbit coupling is left out, which can move the gradients at and beside Sn. In our tests it moved some heavy elements' by next to nothing, and Bi's in Bi₂Se₃ by over half.", "The remaining notes are on the crystal's structure and ground state.", "The gap in r²SCAN+rVV10 is typically 20 to 30% too narrow, by our tests."], "values": {"sites": {"K1": {"Vzz_1e21_V_per_m2": 0.59, "asymmetry": 0.0, "isotope": "39K", "quadrupole_coupling_size_MHz": 0.855, "highest_NQR_line_MHz": 0.428}, "K2": {"Vzz_1e21_V_per_m2": 1.04, "asymmetry": 0.0, "isotope": "39K", "quadrupole_coupling_size_MHz": 1.52, "highest_NQR_line_MHz": 0.76}, "Na": {"Vzz_1e21_V_per_m2": -0.44, "asymmetry": 0.0, "Vzz_axis": "along c", "isotope": "23Na", "quadrupole_coupling_size_MHz": 1.11, "highest_NQR_line_MHz": 0.555}, "Sn1": {"Vzz_1e21_V_per_m2": -4.86, "asymmetry": 0.0}, "Sn2": {"Vzz_1e21_V_per_m2": 12.9, "asymmetry": 0.73}, "Se1": {"Vzz_1e21_V_per_m2": 38.2, "asymmetry": 0.04}, "Se2": {"Vzz_1e21_V_per_m2": -34.2, "asymmetry": 0.47}}}, "structure": {"origin_choice": 2, "cell": {"a": 8.1, "c": 13.712}, "sites": [["K", "2a", 0.25, 0.25, 0], ["K", "4g", 0.25, 0.25, 0.2743], ["Na", "2c", 0.75, 0.25, 0], ["Sn", "2d", 0.75, 0.25, 0.5], ["Sn", "4h", 0.75, 0.25, 0.2445], ["Se", "8m", 0.0671, 0.9329, 0.145], ["Se", "8m", 0.0837, 0.9163, 0.6232]], "relaxed_in": "r²SCAN+rVV10", "starting_structure": "a measured one from the Crystallography Open Database"}, "ground_state": {"method": "r²SCAN+rVV10", "program": "dft", "energy_above_hull_meV_per_atom": 0, "magnetic_order": "none"}, "run_times": {"this_property": ["r²SCAN+rVV10 single point with electric field gradients (30 atoms, 75 k-points): 46 s on 4 vCPUs (Intel Xeon 6975P-C)."]}}